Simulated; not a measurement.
{"material": "Hf0.5Zr0.5O2 with Ho on 6.25% of the cation sites and compensating vacancies on 1.56% of the O sites, stress-free", "wanted": "its permittivity, stiffness and piezoelectric constants", "series": ["Hf0.5Zr0.5O2 with 2 X on cation sites and 1 anion vacancy, in a cell of 32 formula units, stress-free: the element X changes", "Fluorite oxides with 2 Ho on cation sites and 1 anion vacancy, in a cell of 32 formula units, stress-free: the host changes", "Hf0.5Zr0.5O2 with 2n Ho on cation sites and n anion vacancies, in a cell of 32 formula units, stress-free: the number n changes"], "method": "Plane-wave PAW DFT in our DFT code, at 0 K, in a neutral periodic cell of 32 formula units, Hf15Zr15Ho2O63, with a smooth cutoff centred at 570 eV (510 in HSE06). Structures were searched with the learned potential PET-MAD, and relaxed on the forces of r²SCAN+rVV10. The cations are in one fixed quasi-random arrangement. Vacancies and guest anions are on the lowest sites that a search of each stress-free phase found. The search for the tetragonal phase leans against forms in which Hf and Zr lose their eighth bond, so such a form can lie lower. The cell's edges are relaxed and its angles held, but for the monoclinic one. The 4f shell of Ho is held in the core. Values in r²SCAN, PBEsol, LDA and HSE06 are each relaxed again in that functional, on its own lattice. Gaps are between the last filled and the first empty level on four k-points that include Γ, after a search for lower electronic states. Optical permittivities and Born charges are by perturbation theory, on k-points that our DFT code refines. The ions' harmonic response, the stiffness and the Berry phases are by finite differences on the k-point (¼, ¼, ¼), and in HSE06 on those four points.", "definitions": "Permittivities are relative and at fixed strain, stiffnesses are at fixed field, and piezoelectric constants are the proper ones. All are those of one domain, with no part from moving walls, hopping defects or a change of phase. Axes 1, 2 and 3 are x, y and z, which lie along or near each cell's a, b and c. In the polar phase a is the long axis, and c points along the polarisation as counted from the fluorite structure. The tetragonal phase has a cell like the fluorite's, and its fourfold axis is that of its largest shift, which is usually a. d33f is along c, with the plane across it clamped. A mean is a third of the trace. The effective polar frequency is that at which one vibration with all the Born charges' strength would give the ions' part of the permittivity. The shifts are means along axis 3, for a field or a strain along it, and linearity is tested only there. Coordinations are Hoppe's effective ones.", "known_errors": ["Mean errors of r²SCAN+rVV10 against measurements at room temperature, with marks that were set beforehand: monoclinic and polar fluorites' static permittivity, 17% on 4 values (mark 25%); bulk yttria-stabilised zirconia's static permittivity, 21% on 4 values (mark 20%) and 44% on 1 change with doping, which misses; doped tetragonal and cubic films' static permittivity, 41% on 6 values (mark 25%), which misses; yttria-stabilised zirconia's optical permittivity, 9% on 1 value (mark 10%).", "For HfO2 and its alloys alone, the sizes were off by these amounts: static permittivity −31 to +145% (8 values).", "For ZrO2 and its alloys alone, the sizes were off by these amounts: static permittivity −11 to +27% (6 values); optical permittivity +9% (1 value).", "Laboratories differ by up to about half on these permittivities. Stiffnesses, piezoelectric constants, strained films and uncompensated vacancies weren't checked against measurements.", "Against denser k-meshes, in one or two doped cells, the semilocal permittivities, stiffnesses and e33 moved by 0.2% at most, and the shears' e by under 2%, but the one k-point splits tetragonal HfO2's two equal principal values by up to 6%.", "In 16 polar cells VASP, along our DFT code's patterns of shifts, differed on average by 2.9% in the ions' part of ε33, 3.7% in e33 and 0.6% in C33.", "In 3 doped hafnias, the standard deviation between two or three quasi-random arrangements was 0 to 2% in the monoclinic phase's mean static permittivity, 1 to 5% in the polar one's, 18 to 39% in the tetragonal one's and 7 to 43% in e33.", "In 5 doped zirconias, the standard deviation between two or three quasi-random arrangements was 0 to 1% in the monoclinic phase's mean static permittivity, 1 to 10% in the polar one's, 2 to 7% in the tetragonal one's and 3 to 32% in e33."], "phases": {"polar orthorhombic (Pca2₁)": {"mean_static_permittivity": {"r²SCAN+rVV10": 22.8, "r²SCAN": 23.6, "PBEsol": 24.1, "LDA": 22.8, "HSE06": 22.7}, "static_permittivity_11_22_33": {"r²SCAN+rVV10": [19.8, 24.1, 24.6], "r²SCAN": [20.4, 25.0, 25.3], "PBEsol": [21.0, 25.9, 25.5], "LDA": [19.9, 24.4, 24.1], "HSE06": [19.6, 24.0, 24.6]}, "mean_optical_permittivity": {"r²SCAN+rVV10": 4.83, "r²SCAN": 4.8, "PBEsol": 5.25, "LDA": 5.25, "HSE06": 4.49}, "e33_C_per_m2": {"r²SCAN+rVV10": -1.43, "r²SCAN": -1.26, "PBEsol": -1.33, "LDA": -1.52, "HSE06": -1.2}, "e31_C_per_m2": {"r²SCAN+rVV10": -1.29, "r²SCAN": -1.54, "PBEsol": -1.23, "LDA": -0.9, "HSE06": -1.6}, "e32_C_per_m2": {"r²SCAN+rVV10": -1.58, "r²SCAN": -1.56, "PBEsol": -1.49, "LDA": -1.46, "HSE06": -1.48}, "e15_C_per_m2": {"r²SCAN+rVV10": -0.18, "r²SCAN": -0.24, "PBEsol": -0.19, "LDA": -0.1, "HSE06": -0.26}, "e24_C_per_m2": {"r²SCAN+rVV10": 0.65, "r²SCAN": 0.65, "PBEsol": 0.7, "LDA": 0.72, "HSE06": 0.57}, "d33_pm_per_V": {"r²SCAN+rVV10": -2.4, "r²SCAN": -1.7, "PBEsol": -2.2, "LDA": -3.1, "HSE06": -1.5}, "d31_pm_per_V": {"r²SCAN+rVV10": -1.6, "r²SCAN": -2.8, "PBEsol": -1.6, "LDA": -0.1, "HSE06": -3.3}, "d32_pm_per_V": {"r²SCAN+rVV10": -2.7, "r²SCAN": -2.5, "PBEsol": -2.6, "LDA": -2.7, "HSE06": -2.1}, "d15_pm_per_V": {"r²SCAN+rVV10": -2.2, "r²SCAN": -3.1, "PBEsol": -2.4, "LDA": -1.2, "HSE06": -3.4}, "d24_pm_per_V": {"r²SCAN+rVV10": 7.5, "r²SCAN": 7.6, "PBEsol": 8.6, "LDA": 8.5, "HSE06": 6.4}, "d33f_pm_per_V": {"r²SCAN+rVV10": -3.82, "r²SCAN": -3.31, "PBEsol": -3.66, "LDA": -4.05, "HSE06": -3.08}, "C11_C22_C33_GPa": {"r²SCAN+rVV10": [375, 385, 379], "r²SCAN": [354, 384, 382], "PBEsol": [361, 371, 366], "LDA": [395, 390, 379], "HSE06": [349, 395, 393]}, "C23_C13_C12_GPa": {"r²SCAN+rVV10": [127, 117, 150], "r²SCAN": [127, 108, 140], "PBEsol": [126, 116, 147], "LDA": [134, 133, 166], "HSE06": [129, 105, 137]}, "C44_C55_C66_GPa": {"r²SCAN+rVV10": [87, 83, 119], "r²SCAN": [85, 77, 114], "PBEsol": [81, 77, 112], "LDA": [85, 85, 121], "HSE06": [88, 75, 114]}, "Hill_bulk_and_shear_moduli_GPa": {"r²SCAN+rVV10": [214, 105], "r²SCAN": [208, 103], "PBEsol": [208, 99], "LDA": [225, 105], "HSE06": [208, 104]}, "gap_eV": {"r²SCAN+rVV10": 3.77, "r²SCAN": 3.85, "PBEsol": 3.38, "LDA": 3.34, "HSE06": 4.96}, "lattice_constants_A": {"r²SCAN+rVV10": [5.263, 5.055, 5.091], "r²SCAN": [5.279, 5.066, 5.106], "PBEsol": [5.254, 5.05, 5.084], "LDA": [5.208, 5.012, 5.041], "HSE06": [5.27, 5.062, 5.101]}, "what_explains_them_in_r²SCAN+rVV10": {"volume_per_cation_site_A3": 33.85, "density_g_per_cm3": 8.252, "by_element": {"Ho": {"coordination": 6.4, "bond_A": 2.258, "bader_charge_e": 2.2, "mean_born_charge_e": 3.95, "shift_against_O_pm_per_MV_per_cm": 1.04, "shift_against_O_pm_per_percent_of_strain": -1.77}, "Hf": {"coordination": 6.7, "bond_A": 2.131, "bader_charge_e": 2.73, "mean_born_charge_e": 5.22, "shift_against_O_pm_per_MV_per_cm": 0.79, "shift_against_O_pm_per_percent_of_strain": -1.05}, "Zr": {"coordination": 6.6, "bond_A": 2.142, "bader_charge_e": 2.69, "mean_born_charge_e": 5.29, "shift_against_O_pm_per_MV_per_cm": 0.85, "shift_against_O_pm_per_percent_of_strain": -1.05}, "O": {"coordination": 3.4, "bond_A": 2.14, "bader_charge_e": -1.36, "mean_born_charge_e": -2.63}}, "largest_shear_stress_that_the_held_shape_leaves_GPa": 0.6, "anions'_mean_polar_shift_A": 0.273, "vacancies'_and_guest_anions'_sites": [{"what": "anion vacancy", "bonded_sites": ["Hf", "Ho", "Zr"], "nearest_dopant_A": 2.0}], "effective_polar_frequency_per_cm": 303, "ions'_part_of_the_permittivity_33": {"linear": 19.9, "between fields of ±1 MV/cm": 19.9}, "with_the_ions_clamped": {"e33_C_per_m2": 0.6, "C33_GPa": 429}, "ions'_part_of_e33_C_per_m2": {"linear": -2.03, "between strains of ±0.5%": -2.04}}}, "tetragonal (P4₂/nmc)": {"mean_static_permittivity": {"r²SCAN+rVV10": 46.5, "r²SCAN": 59.8, "PBEsol": 49.3, "LDA": 38.5, "HSE06": 50.7}, "static_permittivity's_principal_values": {"r²SCAN+rVV10": [20.6, 54.0, 64.8], "r²SCAN": [20.5, 67.5, 91.5], "PBEsol": [22.1, 57.1, 68.8], "LDA": [22.9, 43.1, 49.6], "HSE06": [20.7, 59.4, 72.0]}, "mean_optical_permittivity": {"r²SCAN+rVV10": 4.89, "r²SCAN": 4.86, "PBEsol": 5.33, "LDA": 5.35, "HSE06": 4.55}, "Hill_bulk_and_shear_moduli_GPa": {"r²SCAN+rVV10": [200, 72]}, "gap_eV": {"r²SCAN+rVV10": 4.65, "r²SCAN": 4.68, "PBEsol": 4.1, "LDA": 4.04, "HSE06": 5.83}, "lattice_constants_A": {"r²SCAN+rVV10": [5.166, 5.08, 5.089], "r²SCAN": [5.193, 5.092, 5.1], "PBEsol": [5.153, 5.072, 5.081], "LDA": [5.088, 5.032, 5.043], "HSE06": [5.174, 5.084, 5.092]}, "share_of_Hf_and_Zr_with_eight_bonds_of_those_that_vacancies_allow": {"r²SCAN+rVV10": 0.99, "r²SCAN": 0.95, "PBEsol": 0.99, "LDA": 0.99, "HSE06": 0.99}, "what_explains_them_in_r²SCAN+rVV10": {"volume_per_cation_site_A3": 33.39, "density_g_per_cm3": 8.367, "by_element": {"Ho": {"coordination": 7.7, "bond_A": 2.315, "bader_charge_e": 2.22, "mean_born_charge_e": 3.99, "shift_against_O_pm_per_MV_per_cm": 1.88}, "Hf": {"coordination": 6.6, "bond_A": 2.138, "bader_charge_e": 2.73, "mean_born_charge_e": 5.28, "shift_against_O_pm_per_MV_per_cm": 2.24}, "Zr": {"coordination": 6.9, "bond_A": 2.162, "bader_charge_e": 2.7, "mean_born_charge_e": 5.4, "shift_against_O_pm_per_MV_per_cm": 2.08}, "O": {"coordination": 3.4, "bond_A": 2.158, "bader_charge_e": -1.36, "mean_born_charge_e": -2.67}}, "largest_shear_stress_that_the_held_shape_leaves_GPa": 0.5, "anions'_mean_tetragonal_shift_along_a_b_c_A": [0.22, 0.01, 0.06], "vacancies'_and_guest_anions'_sites": [{"what": "anion vacancy", "bonded_sites": ["Hf", "Hf", "Zr", "Zr"], "nearest_dopant_A": 4.0}], "effective_polar_frequency_per_cm": 201, "ions'_part_of_the_permittivity_33": {"linear": 52.7, "between fields of ±1 MV/cm": 53.7}}}, "monoclinic (P2₁/c)": {"mean_static_permittivity": {"r²SCAN+rVV10": 18.1, "r²SCAN": 18.5, "PBEsol": 19.0, "LDA": 18.0, "HSE06": 17.8}, "static_permittivity's_principal_values": {"r²SCAN+rVV10": [15.3, 18.7, 20.2], "r²SCAN": [15.7, 19.1, 20.7], "PBEsol": [16.1, 19.6, 21.3], "LDA": [15.2, 18.6, 20.3], "HSE06": [15.4, 18.3, 19.8]}, "mean_optical_permittivity": {"r²SCAN+rVV10": 4.65, "r²SCAN": 4.62, "PBEsol": 5.03, "LDA": 5.05, "HSE06": 4.32}, "Hill_bulk_and_shear_moduli_GPa": {"r²SCAN+rVV10": [191, 92]}, "gap_eV": {"r²SCAN+rVV10": 4.13, "r²SCAN": 4.19, "PBEsol": 3.69, "LDA": 3.63, "HSE06": 5.33}, "lattice_constants_A": {"r²SCAN+rVV10": [5.309, 5.147, 5.209], "r²SCAN": [5.336, 5.167, 5.209], "PBEsol": [5.308, 5.146, 5.199], "LDA": [5.255, 5.101, 5.165], "HSE06": [5.334, 5.17, 5.196]}, "what_explains_them_in_r²SCAN+rVV10": {"angles_deg": [90.0, 90.0, 99.2], "volume_per_cation_site_A3": 35.12, "density_g_per_cm3": 7.954, "by_element": {"Ho": {"coordination": 6.8, "bond_A": 2.268, "bader_charge_e": 2.2, "mean_born_charge_e": 3.89, "shift_against_O_pm_per_MV_per_cm": 0.51}, "Hf": {"coordination": 6.6, "bond_A": 2.123, "bader_charge_e": 2.72, "mean_born_charge_e": 5.14, "shift_against_O_pm_per_MV_per_cm": 0.53}, "Zr": {"coordination": 6.6, "bond_A": 2.138, "bader_charge_e": 2.68, "mean_born_charge_e": 5.23, "shift_against_O_pm_per_MV_per_cm": 0.54}, "O": {"coordination": 3.4, "bond_A": 2.137, "bader_charge_e": -1.35, "mean_born_charge_e": -2.59}}, "largest_shear_stress_that_the_held_shape_leaves_GPa": 0.4, "vacancies'_and_guest_anions'_sites": [{"what": "anion vacancy", "bonded_sites": ["Hf", "Hf", "Zr"], "nearest_dopant_A": 3.6}], "effective_polar_frequency_per_cm": 344, "ions'_part_of_the_permittivity_33": {"linear": 14.0, "between fields of ±1 MV/cm": 14.0}}}}, "changes": {"from": "Hf0.5Zr0.5O2, stress-free", "the polar phase's mean static permittivity": {"r²SCAN+rVV10": -0.1, "r²SCAN": 0.0, "PBEsol": -0.1, "LDA": 0.1, "HSE06": 0.0, "methods_agree_on_the_sign": "too close to tell"}, "the polar phase's e33, in C/m²": {"r²SCAN+rVV10": 0.09, "r²SCAN": 0.11, "PBEsol": 0.11, "LDA": 0.09, "HSE06": 0.15, "methods_agree_on_the_sign": "yes"}, "the polar phase's d33 with its plane clamped, in pm/V": {"r²SCAN+rVV10": 0.06, "r²SCAN": 0.17, "PBEsol": 0.16, "LDA": 0.11, "HSE06": 0.24, "methods_agree_on_the_sign": "yes"}, "the tetragonal phase's mean static permittivity": {"r²SCAN+rVV10": -13.7, "r²SCAN": -17.5, "PBEsol": -14.1, "LDA": -7.7, "HSE06": -12.2, "methods_agree_on_the_sign": "yes"}, "the monoclinic phase's mean static permittivity": {"r²SCAN+rVV10": -0.4, "r²SCAN": -0.3, "PBEsol": -0.4, "LDA": -0.5, "HSE06": -0.3, "methods_agree_on_the_sign": "yes"}}, "r²SCAN+rVV10_structure_of_the_polar_phase": {"cell_A": [[10.526, 0.0, 0.0], [0.0, 10.109, 0.0], [0.0, 0.0, 10.181]], "fractional_positions": {"Ho": "0.9880 0.9948 0.9977; 0.7655 0.4861 0.7425", "Hf": "0.9844 0.9902 0.5014; 0.0190 0.7588 0.2501; 0.9846 0.4906 0.4967; 0.0155 0.2584 0.7498; 0.7356 0.7590 0.4978; 0.7340 0.2558 0.4981; 0.4983 0.7632 0.7406; 0.5145 0.7585 0.2486; 0.4859 0.4902 0.0033; 0.4866 0.4881 0.5036; 0.5159 0.2566 0.7514; 0.2664 0.9909 0.2482; 0.2348 0.7572 0.9999; 0.2326 0.7582 0.4977; 0.2333 0.2615 0.0033", "Zr": "0.0169 0.7557 0.7492; 0.9854 0.4909 0.0001; 0.0173 0.2594 0.2501; 0.7653 0.9883 0.7465; 0.7678 0.9942 0.2554; 0.7405 0.7673 0.0178; 0.7658 0.4918 0.2510; 0.7351 0.2584 0.0018; 0.4840 0.9920 0.9971; 0.4837 0.9937 0.4974; 0.5149 0.2590 0.2501; 0.2597 0.9930 0.7502; 0.2674 0.4886 0.7506; 0.2678 0.4926 0.2521; 0.2337 0.2570 0.4999", "O": "0.8574 0.8480 0.8722; 0.8831 0.8517 0.6237; 0.8692 0.8546 0.3778; 0.8800 0.8511 0.1335; 0.9320 0.5944 0.8236; 0.8239 0.5925 0.5554; 0.9375 0.5881 0.3135; 0.8124 0.5878 0.0616; 0.8732 0.3444 0.8768; 0.8852 0.3512 0.6207; 0.8652 0.3558 0.3753; 0.8841 0.3599 0.1268; 0.9303 0.0869 0.8009; 0.8126 0.0837 0.5618; 0.9358 0.0902 0.3225; 0.8113 0.0945 0.0792; 0.6143 0.8591 0.8734; 0.6287 0.8888 0.6246; 0.6149 0.8907 0.3756; 0.6321 0.8997 0.1275; 0.5835 0.6454 0.5946; 0.6846 0.6629 0.3193; 0.5716 0.6574 0.0726; 0.6134 0.3906 0.8771; 0.6280 0.3811 0.6197; 0.6173 0.3957 0.3749; 0.6331 0.3938 0.1260; 0.6776 0.1497 0.8260; 0.5671 0.1540 0.5733; 0.6809 0.1601 0.3230; 0.5624 0.1604 0.0699; 0.3620 0.8556 0.8714; 0.3786 0.8566 0.6191; 0.3646 0.8545 0.3708; 0.3868 0.8555 0.1212; 0.4486 0.5915 0.8255; 0.3269 0.5962 0.5757; 0.4371 0.5930 0.3273; 0.3215 0.5923 0.0726; 0.3675 0.3554 0.8755; 0.3847 0.3547 0.6258; 0.3687 0.3577 0.3773; 0.3829 0.3559 0.1257; 0.4331 0.0857 0.8163; 0.3156 0.0903 0.5698; 0.4335 0.0895 0.3188; 0.3166 0.0888 0.0680; 0.1202 0.8850 0.8692; 0.1327 0.8933 0.6210; 0.1165 0.8949 0.3749; 0.1408 0.8878 0.1284; 0.1881 0.6540 0.8222; 0.0725 0.6555 0.5697; 0.1845 0.6595 0.3222; 0.0666 0.6616 0.0695; 0.1185 0.3932 0.8755; 0.1343 0.3940 0.6259; 0.1178 0.3943 0.3755; 0.1367 0.4015 0.1260; 0.1797 0.1577 0.8262; 0.0670 0.1586 0.5700; 0.1862 0.1592 0.3199; 0.0715 0.1724 0.0755"}}, "run_times": ["one phase's search with PET-MAD, and its r²SCAN+rVV10 relaxations in our DFT code, 6 runs (95 atoms): 588 to 3,987 s each on 8 vCPUs (AMD EPYC, Intel Xeon).", "r²SCAN+rVV10 relaxations and responses to fields and strains, for 3 phases, in our DFT code (95 atoms): 3,445 s on 16 vCPUs (AMD EPYC).", "the phases relaxed again in r²SCAN, in our DFT code, with steps from PET-MAD (95 atoms): 513 s on 8 vCPUs (Intel Xeon).", "r²SCAN relaxations and responses to fields and strains, for 3 phases, in our DFT code (95 atoms): 3,655 s on 16 vCPUs (Intel Xeon).", "the phases relaxed again in PBEsol, in our DFT code, with steps from PET-MAD (95 atoms): 392 s on 8 vCPUs (Intel Xeon).", "PBEsol relaxations and responses to fields and strains, for 3 phases, in our DFT code (95 atoms): 1,791 s on 16 vCPUs (Intel Xeon 6975P-C).", "the phases relaxed again in LDA, in our DFT code, with steps from PET-MAD (95 atoms): 513 s on 8 vCPUs (Intel Xeon).", "LDA relaxations and responses to fields and strains, for 3 phases, in our DFT code (95 atoms): 1,922 s on 16 vCPUs (AMD EPYC 9755).", "HSE06 relaxations and responses to fields and strains, for 3 phases, in our DFT code (95 atoms): 491 s on one H100."]}